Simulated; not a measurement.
{"formula": "BaMg3Ga2", "space_group": "C2/m", "property": "optical response and colour of a metal", "method": {"name": "r²SCAN", "program": "dft", "known_error": "In our tests on 21 metals, its reflectance near 633 nm missed the measured one by 4 percentage points in the median, but by 19 to 28 in copper, TiN and AuAl₂, and in an earlier test by 38 in VN."}, "notes": ["The spectrum is that of independent particles, without local fields or spin–orbit coupling. The free electrons' damping isn't calculated, but taken as 0.1 eV. The transitions between bands are smeared by 0.1 eV, and their lifetimes, which would smooth peaks and dips, are left out.", "A reflectance is a flat surface's at normal incidence, and the colour is that of its mirror reflection in daylight. They and ε are means over polarisations. The film is free-standing and has that mean ε, and the sunlight is AM1.5G. The sphere is far smaller than the wavelength, and a value for a range is a mean over photon energy.", "The lowest plasmon is taken as the first energy at which ε₁ rises through zero with an ε₂ under 2, or under 5 if that zero is sharp. The strongest peak of energy loss can lie far higher. Over 8 eV ε₁ often grazes zero, so the plasmon can be many eV wide, and another zero could have counted. Its energy hasn't been tested against measurement."], "structure": {"cell": {"a": 16.972, "b": 4.605, "c": 8.611, "beta": 114.19}, "sites": [["Ba", "4i", 0.1534, 0, 0.0735], ["Mg", "4i", 0.037, 0, 0.3579], ["Mg", "4i", 0.3198, 0, 0.5574], ["Mg", "4i", 0.4079, 0, 0.3211], ["Ga", "4i", 0.1837, 0, 0.6701], ["Ga", "4i", 0.4811, 0, 0.8436]], "relaxed_in": "r²SCAN", "starting_structure": "a calculated one from the Alexandria database"}, "values": {"unscreened_plasma_energy_of_free_electrons_eV": 3.42, "least_unscreened_plasma_energy_over_polarisations_eV": 2.41, "polarisation_of_plasmon_and_onset": "in the direction in which the crystal conducts best", "lowest_plasmon_eV": 10.95, "interband_onset_eV": null, "reflectance_percent": {"450 nm": 59, "550 nm": 56, "633 nm": 57, "650 nm": 57}, "permittivity_at_633_nm": {"ε1": -1.9, "ε2": 21}, "interband_ε2": {"0.5 eV": 56, "0.75 eV": 34, "1 eV": 29, "1.25 eV": 24, "1.5 eV": 22, "2 eV": 21, "3 eV": 14, "5 eV": 3.1}, "plasmonic_quality_−ε1/ε2_at_633_nm": 0.09, "colour_CIELAB": {"L*": 80, "a*": 2, "b*": -3, "C*": 3}, "sunlight_absorbed_by_an_opaque_piece_percent": 40, "daylight_through_a_10_nm_film_percent": 22, "width_of_hyperbolic_range_eV": 0.0, "absorption_of_a_small_sphere_in_water_um2_per_um3": {"400 to 700 nm": 14, "700 to 1350 nm": 5.7}, "mean_interband_ε2_from_800_to_2500_nm": 30}, "ground_state": {"method": "r²SCAN", "program": "dft", "energy_above_hull_meV_per_atom": 9, "magnetic_order": "none"}, "notes_on_the_results": {"notes": ["The free electrons' plasma energy is 3.42 eV (4.1 along b, 3.5 at 8° from a and 2.4 nearly perpendicular to the ab plane). The plasmon is given for light polarised in the direction in which the crystal conducts best. That polarisation's ε₁ first rises through zero at 1.20 eV, but with an ε₂ of 18 that is too damped to count as a plasmon. The lowest zero that is sharp, or has little loss, is the plasmon at 10.95 eV.", "For light polarised in the direction in which the crystal conducts best, the ε₂ of the transitions between bands is already over 1 at 0.3 eV, the lowest energy that is looked at, so no onset is given. A clear window, in which it stays under 1 just above the plasmon, is looked for only where the plasmon lies under 5 eV.", "At 633 nm, by axis, ε is −5.4 + 21i at 21° from a, −3.8 + 18i along b and 3.5 + 25i at 45° from c.", "The absorption of a small sphere of it in water has no strong, clear peak between 0.5 and 5 eV, but rises to 164 μm² per μm³ by 5 eV. The sphere's plasmon needs ε₁ near −3.5 and a small ε₂.", "From 0.65 eV to 2.19 eV, ε₁ is negative for one polarisation and positive for another. But to count as hyperbolic it has to be larger in size than ε₂ in both, and no such range is 0.05 eV wide. Within that stretch it comes nearest at 1.48 eV, where ε is −7.5 + 24i along a and 6.6 + 20i perpendicular to the ab plane."]}, "run_times": {"this_property": ["r²SCAN single point with independent-particle optics (12 atoms, 200 k-points, 95 empty bands, k·p interpolation between the k-points): 18 min on 16 vCPUs (AMD EPYC)."]}}